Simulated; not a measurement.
{"material": "amorphous Hf₀.₉Sc₀.₁O₁.₉₅ on monolayer MoS₂", "family": "amorphous insulators on monolayer channels", "design": {"channel": "MoS2", "host": "Hf", "guest": "Sc", "share": 0.1, "nitrogen": 0}, "what": "one periodic stack of amorphous Hf₀.₉Sc₀.₁O₁.₉₅ and monolayer MoS₂, with two interfaces", "formula": "Hf34Mo12Sc4H8O78S24", "method": "A stack is periodic, with one perfect trigonal prismatic sheet of 12 formula units between the two faces of a film of the insulator. The film was melted and quenched alone by the learned potential PET-MAD, with every mass set to 25 u, and four hydrogens on each face, which extra anions balance (two H₂O in an oxide). Restraints kept it within 21 Å, the anions apart, and each hydrogen on an anion near its face. That potential, with D3's dispersion, laid the sheet on the film and set the stack's height. Then r²SCAN+rVV10 relaxed its atoms for up to about eight steps at Γ, and r²SCAN at one other k-point lined up the sheet and the film's middle by the potentials at their atoms. The insulator's edges are medians over 6 cells of the glass alone, which PET-MAD quenched and r²SCAN relaxed. They are from PBE0 with 1/ε∞ of exact exchange, in one snapshot of PET-MAD's zero-point and 300 K vibrations. The sheet is cut from the 2H crystal, as r²SCAN+rVV10 relaxes that. Its edges are the free sheet's in HSE06, each moved as spin–orbit coupling moves r²SCAN's. The code is our DFT code, but for the crystal, the spin–orbit shifts and the glass's ε∞, which are VASP's.", "check_against_measurements": {"summary": "This method failed its check, against 20 barriers for holes by photoemission on MoS₂ and WS₂ of one or more layers. A change of insulator was 1.31 eV off (root mean square), where 0.5 was allowed and predicting no change gives 1.28. The values were 1.0 eV off, and the worst, one each of TiO₂ and ZnO, 2.5 eV. Three changes of channel on silica were 0.95 eV off, against 0.57. Six conduction edges by internal photoemission were from 0.4 eV too low to 1.4 eV too high. These figures are from before hydrogen was tethered to the anions in the melt. The channel's gap, which the barrier for electrons subtracts, is unchecked, as are the density, the permittivity and the bonds.", "properties": {}}, "caveats": ["The barriers rest on the dipoles of the film's faces, which the potential and the assumed amount of hydrogen set, and the standard errors leave that out. The potential feels no long-range field, and nothing keeps a film unpolarised. So a stack's barriers are for the film's middle, between faces whose own can differ by 2 eV. An insulator that is grown on a sheet may meet it quite differently, and its screening of the sheet's gap isn't included.", "A stack has a gap if r²SCAN gives it over 0.3 eV at its one k-point. The others are averaged in, and the mean is unsound if they are the majority.", "By our own rule, a cell is partly crystallised if its cations' strongest Bragg peak is over half a perfect crystal's. Glassy ones have 0.15 to 0.4 of it, and some lie between.", "The hybrid's gaps of these glasses can miss those of real films by about 2 eV either way. Silica's is 9.9 eV against a measured 8.9 (Afanas'ev and Stesmans, 2000).", "The quick quench leaves defects in some films, such as molecules of water, or silicon with under four anions."], "against_photoemission": "This very pair wasn't compared. In the check's HfO₂ on multilayer MoS₂, the barrier for holes is 0.19 eV above the median of 2 series of measurements (whose values span 0.2 eV). This design may miss by another amount.", "this_stack": {"electron_barrier_ev": 1.999, "hole_barrier_ev": 1.974, "r2scan_gap_at_one_k_point_ev": 2.152}, "mean_of_all_stacks": {"electron_barrier_ev": 2.398, "hole_barrier_ev": 1.575, "percent_with_a_gap": 100.0}, "partly_crystallised": false, "strongest_bragg_peak_of_the_cations": 0.286, "closest_pair_across_without_hydrogen": {"atoms": "S–O", "angstrom": 3.27}, "hydrogens_on_no_anion": 0, "oxygens_with_two_or_more_hydrogens": 2, "quench_ps": 13.8, "structure_from_learned_potential": {"lattice_angstrom": [[11.0, 0.0, 0.0], [-5.5, 9.526, 0.0], [0.0, 0.0, 26.379]], "sites_fractional": [["Mo", 0.1679, 0.6712, 0.06], ["S", 0.8342, 0.3377, 0.0008], ["S", 0.8328, 0.337, 0.1182], ["Mo", 0.334, 0.0041, 0.06], ["S", 0.0015, 0.672, 0.0012], ["S", 0.001, 0.6712, 0.1188], ["Mo", 0.167, 0.1707, 0.0604], ["S", 0.8345, 0.8381, 0.0012], ["S", 0.8343, 0.8385, 0.119], ["Mo", 0.335, 0.5063, 0.0605], ["S", 0.0013, 0.1709, 0.0011], ["S", 0.0004, 0.1714, 0.1191], ["Mo", 0.5013, 0.8378, 0.06], ["S", 0.1685, 0.505, 0.0012], ["S", 0.1679, 0.5051, 0.1189], ["Mo", 0.5015, 0.3381, 0.0604], ["S", 0.1673, 0.0044, 0.0012], ["S", 0.1675, 0.0043, 0.1192], ["Mo", 0.6676, 0.6719, 0.0602], ["S", 0.3346, 0.3396, 0.0025], ["S", 0.3345, 0.3386, 0.1192], ["Mo", 0.8342, 0.0045, 0.06], ["S", 0.5012, 0.6715, 0.0013], ["S", 0.5018, 0.6725, 0.1192], ["Mo", 0.6671, 0.1703, 0.0596], ["S", 0.3346, 0.8377, 0.0011], ["S", 0.3345, 0.8378, 0.1189], ["Mo", 0.8343, 0.5048, 0.0598], ["S", 0.5006, 0.1713, 0.0011], ["S", 0.5013, 0.171, 0.1189], ["Mo", 0.0008, 0.8379, 0.0602], ["S", 0.6672, 0.505, 0.0012], ["S", 0.6683, 0.5056, 0.119], ["Mo", 0.0013, 0.3379, 0.0599], ["S", 0.6677, 0.0042, 0.001], ["S", 0.6677, 0.0049, 0.1187], ["Hf", 0.1638, 0.9251, 0.4968], ["Hf", 0.2018, 0.6468, 0.3312], ["O", 0.8354, 0.7479, 0.339], ["O", 0.1858, 0.3153, 0.7957], ["O", 0.3548, 0.9518, 0.6949], ["O", 0.1138, 0.232, 0.4628], ["O", 0.671, 0.5815, 0.5116], ["O", 0.9586, 0.7175, 0.7386], ["O", 0.7688, 0.0753, 0.5967], ["O", 0.4709, 0.7581, 0.4875], ["O", 0.473, 0.2883, 0.4678], ["Hf", 0.0661, 0.283, 0.7365], ["O", 0.3944, 0.4867, 0.4882], ["O", 0.9428, 0.2668, 0.523], ["Hf", 0.0524, 0.5873, 0.4547], ["O", 0.878, 0.2652, 0.3461], ["O", 0.7123, 0.3745, 0.2999], ["O", 0.9332, 0.5241, 0.5182], ["Hf", 0.3628, 0.6176, 0.433], ["O", 0.5519, 0.909, 0.4006], ["O", 0.2436, 0.1289, 0.5103], ["Hf", 0.5296, 0.6425, 0.5453], ["Hf", 0.5734, 0.3505, 0.7288], ["O", 0.1642, 0.2782, 0.3685], ["O", 0.8623, 0.6179, 0.6027], ["Hf", 0.388, 0.952, 0.39], ["O", 0.6803, 0.436, 0.3897], ["Hf", 0.7005, 0.401, 0.6163], ["O", 0.3641, 0.5187, 0.5923], ["O", 0.8726, 0.3817, 0.436], ["Sc", 0.7732, 0.2139, 0.7004], ["O", 0.9649, 0.3988, 0.7315], ["O", 0.1646, 0.4832, 0.4644], ["O", 0.23, 0.0503, 0.7977], ["Hf", 0.6577, 0.7439, 0.3423], ["O", 0.0915, 0.11, 0.7184], ["Hf", 0.0664, 0.9409, 0.7558], ["Hf", 0.7151, 0.0707, 0.3559], ["O", 0.3933, 0.0303, 0.5708], ["Hf", 0.9438, 0.2612, 0.6009], ["Sc", 0.048, 0.0647, 0.6432], ["O", 0.2111, 0.4139, 0.6779], ["O", 0.8621, 0.1473, 0.763], ["O", 0.8118, 0.9031, 0.4084], ["O", 0.2596, 0.667, 0.7269], ["O", 0.3931, 0.2917, 0.2921], ["O", 0.2967, 0.2046, 0.8943], ["Hf", 0.4476, 0.8491, 0.7233], ["O", 0.9516, 0.7976, 0.4817], ["O", 0.5627, 0.8577, 0.7832], ["O", 0.715, 0.5177, 0.6868], ["O", 0.8557, 0.3637, 0.6311], ["O", 0.2574, 0.1264, 0.6262], ["O", 0.2202, 0.5029, 0.2792], ["Hf", 0.2677, 0.6031, 0.646], ["Hf", 0.5196, 0.2845, 0.3417], ["Hf", 0.6818, 0.8873, 0.6299], ["O", 0.0877, 0.6362, 0.6543], ["Hf", 0.4151, 0.8795, 0.5329], ["O", 0.1197, 0.4861, 0.5819], ["Hf", 0.0601, 0.6347, 0.5754], ["O", 0.6954, 0.9231, 0.3107], ["O", 0.3556, 0.6016, 0.3586], ["O", 0.5293, 0.8184, 0.5761], ["O", 0.5075, 0.3523, 0.798], ["Hf", 0.0181, 0.2967, 0.4097], ["O", 0.6558, 0.9926, 0.6944], ["Hf", 0.4442, 0.2149, 0.5391], ["O", 0.009, 0.5851, 0.3043], ["Hf", 0.8461, 0.7578, 0.5503], ["O", 0.2828, 0.7775, 0.5978], ["O", 0.2976, 0.8521, 0.3272], ["O", 0.6187, 0.0395, 0.5018], ["O", 0.4713, 0.7409, 0.6675], ["Hf", 0.8557, 0.7237, 0.6713], ["O", 0.5658, 0.1175, 0.3479], ["O", 0.8087, 0.1263, 0.4321], ["Sc", 0.054, 0.6015, 0.7268], ["O", 0.0674, 0.8941, 0.6719], ["O", 0.5783, 0.663, 0.417], ["O", 0.422, 0.3872, 0.3877], ["Hf", 0.7739, 0.2484, 0.4943], ["O", 0.4072, 0.3375, 0.699], ["Hf", 0.6813, 0.9175, 0.4607], ["O", 0.3585, 0.9723, 0.4695], ["O", 0.1256, 0.2425, 0.591], ["O", 0.4939, 0.3636, 0.591], ["O", 0.6633, 0.6839, 0.6039], ["O", 0.3621, 0.1249, 0.3815], ["O", 0.7678, 0.8299, 0.6984], ["Hf", 0.5831, 0.4886, 0.4441], ["Hf", 0.8717, 0.4595, 0.3557], ["Hf", 0.2512, 0.9382, 0.6335], ["O", 0.2581, 0.7296, 0.414], ["O", 0.0727, 0.4929, 0.3815], ["Hf", 0.758, 0.9429, 0.7593], ["O", 0.9032, 0.9146, 0.7931], ["O", 0.1303, 0.9857, 0.4221], ["O", 0.66, 0.2915, 0.546], ["O", 0.6571, 0.2306, 0.7593], ["Hf", 0.3234, 0.3389, 0.6346], ["O", 0.9563, 0.647, 0.4033], ["O", 0.8838, 0.8978, 0.6104], ["O", 0.6092, 0.2504, 0.6683], ["Hf", 0.311, 0.2485, 0.8224], ["Hf", 0.2646, 0.2063, 0.4269], ["Hf", 0.3397, 0.4283, 0.3181], ["O", 0.5358, 0.5773, 0.3029], ["O", 0.7358, 0.8396, 0.5182], ["O", 0.9458, 0.1807, 0.669], ["Sc", 0.179, 0.368, 0.5235], ["O", 0.4035, 0.4849, 0.8575], ["O", 0.1869, 0.74, 0.5093], ["Hf", 0.9413, 0.8263, 0.4031], ["O", 0.9805, 0.4257, 0.2275], ["O", 0.08, 0.8484, 0.569], ["H", 0.7337, 0.3563, 0.2663], ["H", 0.983, 0.4941, 0.2526], ["H", 0.9904, 0.4689, 0.1949], ["H", 0.1429, 0.4599, 0.2543], ["H", 0.3593, 0.5242, 0.8369], ["H", 0.501, 0.533, 0.8475], ["H", 0.6806, 0.2331, 0.7944], ["H", 0.3196, 0.2746, 0.92]]}, "structure_after_r2scan": {"lattice_angstrom": [[11.0, 0.0, 0.0], [-5.5, 9.526, 0.0], [0.0, 0.0, 26.379]], "sites_fractional": [["Mo", 0.1424, 0.6906, 0.0623], ["S", 0.809, 0.3568, 0.0031], ["S", 0.8083, 0.357, 0.121], ["Mo", 0.3089, 0.0238, 0.0624], ["S", 0.976, 0.6909, 0.0031], ["S", 0.9757, 0.6903, 0.1216], ["Mo", 0.1422, 0.19, 0.0626], ["S", 0.8091, 0.857, 0.0033], ["S", 0.8091, 0.8571, 0.1217], ["Mo", 0.3095, 0.5242, 0.0626], ["S", 0.9759, 0.1901, 0.0032], ["S", 0.9757, 0.1904, 0.1217], ["Mo", 0.4758, 0.8569, 0.0625], ["S", 0.1428, 0.5238, 0.0032], ["S", 0.1426, 0.5242, 0.1215], ["Mo", 0.4762, 0.3569, 0.0626], ["S", 0.1423, 0.0237, 0.0032], ["S", 0.1424, 0.0236, 0.1218], ["Mo", 0.6424, 0.6903, 0.0625], ["S", 0.3093, 0.3575, 0.0039], ["S", 0.3094, 0.3571, 0.1218], ["Mo", 0.8091, 0.0238, 0.0625], ["S", 0.4759, 0.6904, 0.0033], ["S", 0.476, 0.6906, 0.1218], ["Mo", 0.6419, 0.1898, 0.0623], ["S", 0.3092, 0.8573, 0.0032], ["S", 0.309, 0.857, 0.1216], ["Mo", 0.8091, 0.5241, 0.0621], ["S", 0.4756, 0.1902, 0.0032], ["S", 0.4757, 0.1901, 0.1217], ["Mo", 0.9759, 0.8573, 0.0625], ["S", 0.6421, 0.5237, 0.0032], ["S", 0.6429, 0.5238, 0.1217], ["Mo", 0.9759, 0.3569, 0.0623], ["S", 0.6423, 0.0233, 0.0032], ["S", 0.6423, 0.0236, 0.1216], ["Hf", 0.1719, 0.9193, 0.496], ["Hf", 0.2065, 0.6371, 0.3312], ["O", 0.8386, 0.7338, 0.3396], ["O", 0.1954, 0.3158, 0.7943], ["O", 0.3616, 0.9467, 0.6937], ["O", 0.1185, 0.2215, 0.4621], ["O", 0.6781, 0.5752, 0.5112], ["O", 0.9727, 0.7194, 0.7377], ["O", 0.7759, 0.0778, 0.5948], ["O", 0.4758, 0.7485, 0.487], ["O", 0.4817, 0.2827, 0.4677], ["Hf", 0.0754, 0.2813, 0.7354], ["O", 0.4002, 0.4775, 0.488], ["O", 0.9529, 0.2635, 0.5225], ["Hf", 0.0588, 0.5792, 0.4551], ["O", 0.8857, 0.2573, 0.3465], ["O", 0.7193, 0.3616, 0.2998], ["O", 0.9389, 0.5198, 0.5189], ["Hf", 0.3683, 0.6083, 0.4324], ["O", 0.5579, 0.8981, 0.3991], ["O", 0.2519, 0.1237, 0.5087], ["Hf", 0.5379, 0.6366, 0.5454], ["Hf", 0.5819, 0.3467, 0.728], ["O", 0.1725, 0.2714, 0.3686], ["O", 0.8704, 0.6157, 0.6028], ["Hf", 0.3948, 0.9433, 0.3891], ["O", 0.6873, 0.4292, 0.3895], ["Hf", 0.7095, 0.3994, 0.6146], ["O", 0.3754, 0.5183, 0.5938], ["O", 0.8782, 0.3729, 0.4368], ["Sc", 0.7827, 0.2125, 0.6988], ["O", 0.9746, 0.398, 0.7291], ["O", 0.1697, 0.4737, 0.4638], ["O", 0.242, 0.0563, 0.7969], ["Hf", 0.6659, 0.7388, 0.3419], ["O", 0.1034, 0.1113, 0.7161], ["Hf", 0.0807, 0.9445, 0.7543], ["Hf", 0.7229, 0.063, 0.3555], ["O", 0.3977, 0.0227, 0.5683], ["Hf", 0.956, 0.2631, 0.6003], ["Sc", 0.0568, 0.0623, 0.641], ["O", 0.2195, 0.4103, 0.6772], ["O", 0.8718, 0.1467, 0.7614], ["O", 0.8171, 0.8952, 0.4066], ["O", 0.2716, 0.6649, 0.7262], ["O", 0.4024, 0.2853, 0.2919], ["O", 0.3074, 0.2155, 0.8946], ["Hf", 0.4595, 0.848, 0.7223], ["O", 0.9588, 0.7942, 0.481], ["O", 0.5755, 0.8528, 0.7814], ["O", 0.7245, 0.5159, 0.6872], ["O", 0.8661, 0.3651, 0.6293], ["O", 0.2692, 0.1241, 0.6235], ["O", 0.2207, 0.4883, 0.2793], ["Hf", 0.2788, 0.6019, 0.6457], ["Hf", 0.5281, 0.2768, 0.3415], ["Hf", 0.6928, 0.889, 0.6278], ["O", 0.0966, 0.636, 0.6543], ["Hf", 0.4221, 0.8721, 0.5316], ["O", 0.1292, 0.4827, 0.582], ["Hf", 0.0671, 0.6289, 0.5754], ["O", 0.7067, 0.9184, 0.3097], ["O", 0.3598, 0.5918, 0.3582], ["O", 0.539, 0.8151, 0.5748], ["O", 0.5193, 0.3511, 0.7974], ["Hf", 0.0253, 0.289, 0.4091], ["O", 0.6658, 0.9911, 0.693], ["Hf", 0.4511, 0.2114, 0.5393], ["O", 0.0141, 0.5744, 0.304], ["Hf", 0.8543, 0.7542, 0.5496], ["O", 0.2915, 0.7721, 0.5973], ["O", 0.3008, 0.8429, 0.3269], ["O", 0.6227, 0.0298, 0.5], ["O", 0.4825, 0.7407, 0.6665], ["Hf", 0.8662, 0.7204, 0.6713], ["O", 0.5724, 0.1082, 0.348], ["O", 0.816, 0.1174, 0.4322], ["Sc", 0.0659, 0.6013, 0.7268], ["O", 0.0772, 0.8941, 0.6703], ["O", 0.5852, 0.6571, 0.4167], ["O", 0.4302, 0.3809, 0.3872], ["Hf", 0.7797, 0.2368, 0.4945], ["O", 0.4146, 0.3312, 0.6986], ["Hf", 0.686, 0.9071, 0.4593], ["O", 0.364, 0.9634, 0.4677], ["O", 0.1362, 0.2403, 0.5905], ["O", 0.5036, 0.3641, 0.5902], ["O", 0.6735, 0.6826, 0.6033], ["O", 0.3708, 0.1183, 0.3812], ["O", 0.7829, 0.8329, 0.6958], ["Hf", 0.5904, 0.4826, 0.4437], ["Hf", 0.8775, 0.4515, 0.356], ["Hf", 0.2586, 0.933, 0.632], ["O", 0.2645, 0.7199, 0.4136], ["O", 0.077, 0.4855, 0.3818], ["Hf", 0.7707, 0.9424, 0.7572], ["O", 0.9164, 0.9157, 0.7911], ["O", 0.1379, 0.9784, 0.421], ["O", 0.6654, 0.2831, 0.5457], ["O", 0.6597, 0.2198, 0.7574], ["Hf", 0.3327, 0.3359, 0.6344], ["O", 0.9655, 0.6415, 0.4037], ["O", 0.894, 0.9, 0.6068], ["O", 0.619, 0.2493, 0.6665], ["Hf", 0.3238, 0.2541, 0.8223], ["Hf", 0.2734, 0.199, 0.4261], ["Hf", 0.3484, 0.4212, 0.3172], ["O", 0.542, 0.5734, 0.3023], ["O", 0.7409, 0.8315, 0.5169], ["O", 0.9521, 0.177, 0.6676], ["Sc", 0.185, 0.3557, 0.5214], ["O", 0.4136, 0.4927, 0.8528], ["O", 0.1938, 0.7333, 0.5088], ["Hf", 0.9483, 0.8192, 0.4027], ["O", 0.9576, 0.3874, 0.2327], ["O", 0.0886, 0.8427, 0.5683], ["H", 0.7464, 0.3339, 0.2689], ["H", 0.9755, 0.4695, 0.2537], ["H", 0.9622, 0.4166, 0.198], ["H", 0.1383, 0.4365, 0.2575], ["H", 0.3623, 0.5255, 0.8327], ["H", 0.5108, 0.5497, 0.843], ["H", 0.6782, 0.2158, 0.7927], ["H", 0.3207, 0.2797, 0.9216]]}, "definitions": "The barrier for holes is the channel's valence edge less the insulator's, and that for electrons is the insulator's conduction edge less the channel's. By our own rule, the glass's valence edge passes over one filled level for every 20 anions, which in oxides usually puts it 0.2 to 0.7 eV under the highest, and with nitrogen can put it further. Its conduction edge passes over up to as many empty levels that are spread over fewer than ten atoms.", "run_times": ["r²SCAN and HSE06 on the channel in our DFT code, 2 runs (3 to 12 atoms): 8 to 30 s each on 16 vCPUs (AMD EPYC, Intel Xeon).", "melt, quench and vibrations of the glass with PET-MAD, 6 runs (106 atoms): 2,211 to 2,326 s each on 4 vCPUs (AMD EPYC).", "r²SCAN relaxation of the glass in our DFT code, 6 runs (106 atoms): 157 to 809 s each on 16 vCPUs (AMD EPYC, Intel Xeon).", "levels of the glass in our DFT code, once with HSE06 and twice with dielectric-dependent PBE0, 6 runs (106 atoms): 526 to 819 s each on 16 vCPUs (AMD EPYC, Intel Xeon).", "melt and quench of the film with PET-MAD, 16 runs (124 atoms): 1,875 to 2,293 s each on 4 vCPUs (AMD EPYC).", "relaxation of the sheet on the film with PET-MAD and D3, 16 runs (160 atoms): 448 to 923 s each on 4 vCPUs (AMD EPYC).", "r²SCAN+rVV10 relaxation of the stack in our DFT code, 16 runs (160 atoms): 98 to 421 s each on 16 vCPUs (AMD EPYC, Intel Xeon)."]}